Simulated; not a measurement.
{"formula": "V2Mn3Si", "space_group": "Cmmm", "property": "electric field gradients and quadrupole couplings", "method": {"name": "r²SCAN", "program": "dft", "known_error": "In our tests on 74 crystals, none a known magnet or with a U, 83 quadrupole couplings lay typically 10% from the measured ones, but small ones can be far off, and in four salts with nearly degenerate d orbitals Fe's Mössbauer splittings were mostly 1.6 to 3 times too large."}, "notes": ["The gradients are for atoms at rest. Vzz is the tensor's principal value of largest size. A coupling is the size of eQVzz/h, for the isotope's tabulated quadrupole moment Q (Stone, IAEA, INDC(NDS)-0833, 2021). A site's number counts its element's sites in the structure's order.", "The gradients are those of the magnetic state, whose order, uneven filling of the orbitals or slight distortion can give a site a gradient or an asymmetry that the structure's symmetry forbids. Where it makes a site's atoms differ, the largest is given. An NQR line leaves out the hyperfine field of that order, which would split it.", "The remaining notes are on the crystal's structure and ground state.", "r²SCAN can give a metal moments that are too large, or that the real one lacks, and can choose the wrong order.", "r²SCAN's large moments on V or Mn made several metals' volumes over 5% too large in our tests."], "caution": "Some of these results are doubtful; see the notes after them.", "values": {"sites": {"V": {"Vzz_1e21_V_per_m2": -0.91, "asymmetry": 0.62, "Vzz_axis": "along c", "isotope": "51V", "quadrupole_coupling_size_MHz": 1.14, "highest_NQR_line_MHz": 0.234}, "Mn1": {"Vzz_1e21_V_per_m2": -3.84, "asymmetry": 0.22, "isotope": "55Mn", "quadrupole_coupling_size_MHz": 30.7, "highest_NQR_line_MHz": 9.11}, "Mn2": {"Vzz_1e21_V_per_m2": -2.38, "asymmetry": 0.48, "isotope": "55Mn", "quadrupole_coupling_size_MHz": 19.0, "highest_NQR_line_MHz": 5.47}, "Si": {"Vzz_1e21_V_per_m2": 2.34, "asymmetry": 0.16}}}, "structure": {"cell": {"a": 4.094, "b": 12.367, "c": 3.146}, "sites": [["V", "4i", 0, 0.3385, 0], ["Mn", "2c", 0.5, 0, 0.5], ["Mn", "4j", 0, 0.1666, 0.5], ["Si", "2a", 0, 0, 0]], "relaxed_in": "r²SCAN", "starting_structure": "a calculated one from the Alexandria database"}, "ground_state": {"method": "r²SCAN", "program": "dft", "energy_above_hull_meV_per_atom": 38, "magnetic_order": "ferrimagnetic"}, "notes_on_the_results": {"notes": ["By Löwdin's projections, V's d orbitals hold 3.96 electrons, and dxy + dx²−y² − (dxz + dyz)/2 − dz² is −0.01, with z along the axis of Vzz. These counts move charge from anions to cations, so they compare only between sites with like neighbours, and to about 0.03 electron. A positive imbalance makes Vzz more positive, but uneven p orbitals, which aren't counted, often outweigh it.", "At Mn1, Mn2 and Si, a coarser mesh of k-points may change the gradient by up to a quarter, or by 0.04 × 10²¹ V/m² where it is small."]}, "run_times": {"this_property": ["r²SCAN single point with electric field gradients, 2 runs (6 atoms, spin-polarised): 42 s (2,400 k-points) and 72 s (5,100 k-points) on 16 vCPUs (AMD EPYC).", "r²SCAN single point (6 atoms, 1,080 k-points, spin-polarised): 67 s on 4 vCPUs (AMD EPYC).", "Together these used 35 vCPU-minutes."]}}